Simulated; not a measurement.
{"material": "amorphous SiO₂/largely crystalline HfO₂ with an oxide layer of 50% P and 50% Y", "family": "dipole layers between amorphous silica and largely crystalline hafnia", "design": {"dopant": "P", "codopant": "Y", "share": 50}, "added_cations_1e14_per_cm2": {"P": 3.63, "Y": 3.63}, "method": "Learned potentials made this structure. NEP89 quenched the two films, and PET-MAD relaxed them, and then, with every mass set to 25 u, melted the middle of the stack at 5000 K, held it at 3200 K for 4.5 ps, cooled it to 1400 K in 9 ps and then to 100 K, and relaxed it. r²SCAN at 500 eV (PAW, Γ point, dipole correction) then relaxed it for up to 12 steps, towards 0.12 eV/Å. Atoms tagged 0 stayed where the potentials put them, and those tagged 2 moved as one body. A threshold shift is the vacuum step of a blank, which is the same stack with a layer of HfO₂, less this stack's. In trials with P alone, no chain of bonds joined the silica to the hafnia in 3 of 16 cells. The shift of such a cell is that of two separate faces with the oxide between them, and not of a bonded gate stack.", "check_against_measurements": "This method missed its check: for six elements, differences between mean shifts were 0.32 V off, where 0.25 was allowed and predicting no change gives 0.44. That supports a large change's direction, and not its size. The other quantities are unchecked. No measured shift was compared for P. Measured with Y alone, in other stacks: −0.14 V for 0.1 nm of its oxide, and −0.22 V for 0.7 nm (Zheng et al., IEEE Transactions on Electron Devices, 2022).", "limits": "There is no silicon channel, gate metal or fixed charge, and the layer was put at the interface by hand. The potentials have no explicit long-range electrostatics. PET-MAD's energies favour large dipoles more than r²SCAN's do, so it probably exaggerates differences between layers. The slab's free faces can set its gap.", "note": "This is one small glass. Its step scatters by about 0.8 V from glass to glass, so only the mean of many is a prediction. A state's shares are as the DFT code divides it among the atoms, and another division would give other shares.", "caution": "Some of these results are doubtful; see the notes after them.", "zero_of_the_shifts": "The blank only adds HfO₂ to HfO₂, which should shift nothing, yet its vacuum step lies 0.26 ± 0.05 V from that of the stack with no layer, for an unknown cause. So the zero of these shifts is unsure by about that much, and those from the blank were mostly more negative than the measured ones.", "threshold_shift_of_all_cells_V": {"mean": -0.352, "standard_error": 0.103, "cells": 126, "mean_from_the_stack_with_no_layer": -0.091}, "r2SCAN": {"vacuum_step_hafnia_less_silica_eV": -1.166, "slab_gap_eV": 4.096, "highest_filled_state_shares": {"Si": 0.03, "O": 0.95, "Hf": 0.01, "Y": 0.01, "P": 0.0}, "lowest_empty_state_shares": {"Si": 0.0, "O": 0.39, "Hf": 0.6, "Y": 0.0, "P": 0.0}, "threshold_shift_V": -0.751, "largest_force_left_eV_per_angstrom": 0.091, "dopants": {"P": {"effective_coordination_number": 3.96, "oxygen_bond_angstrom": 1.534, "share_of_its_oxygens_on_Si": 0.06, "share_of_its_oxygens_on_Hf": 0.69}, "Y": {"effective_coordination_number": 4.7, "oxygen_bond_angstrom": 2.22, "share_of_its_oxygens_on_Si": 0.41, "share_of_its_oxygens_on_Hf": 0.41}}, "Si_O_Si_bridges": 44, "oxygens_on_one_Si": 8, "O_O_bonds": 0}, "structure_from_the_learned_potentials": {"cell_angstrom": [10.5, 10.5, 30.0], "elements": "Si Si O O Si O Si O O O O O Si O O O Si O O O O Si O O Si O O O O O Si O O O O O O Si O O Si O O O Si O O O O O O Si O Si O O O Si O Si Si O Si Si Si Si Si O Si O Si O O O O Hf O Hf O O Hf O O Hf Hf Hf O Hf Hf O Hf O O O O O O O O Hf Hf O O O Hf Hf O Hf O O O O O Hf O O Hf Hf O O O Hf O O O O O Hf O O O Hf Hf O O O O Hf Hf Hf O O O O O O O Y P O O Y P O O O O Y P O Y O O O O O P O", "tags": "111011001010100101001111001110011000111011100111001000000111101000000110222122221111121121111222212122212212221121122211112111211122212211212121111111111111111111111111", "positions_angstrom": [[9.024, 0.229, 13.712], [9.93, 4.614, 11.607], [9.711, 7.535, 10.11], [8.092, 8.083, 7.903], [0.191, 2.891, 9.26], [5.203, 9.425, 14.632], [3.524, 4.917, 7.929], [3.116, 3.634, 6.984], [1.171, 9.44, 9.424], [4.098, 6.416, 5.437], [3.997, 2.756, 11.443], [0.769, 2.7, 6.008], [0.044, 8.864, 10.482], [2.774, 8.664, 6.407], [2.64, 6.227, 7.57], [7.62, 1.438, 9.869], [5.498, 5.743, 6.069], [0.288, 4.237, 10.201], [1.29, 6.825, 5.481], [4.812, 10.078, 6.001], [3.294, 8.37, 10.513], [4.696, 3.447, 10.137], [10.268, 5.911, 12.466], [2.84, 0.426, 10.87], [6.309, 0.128, 6.195], [5.06, 5.32, 7.576], [7.9, 10.49, 14.863], [3.424, 8.851, 12.988], [3.542, 4.384, 9.454], [6.863, 2.955, 7.638], [2.055, 2.389, 6.964], [5.139, 2.13, 9.289], [0.998, 8.444, 11.762], [10.346, 6.828, 7.822], [1.585, 2.335, 8.522], [8.13, 5.674, 8.916], [8.388, 0.944, 12.342], [8.854, 0.937, 10.789], [1.849, 2.027, 12.859], [6.619, 6.899, 6.013], [0.459, 2.574, 13.642], [10.155, 1.768, 10.292], [2.561, 10.177, 15.204], [3.594, 10.123, 8.436], [2.75, 7.057, 6.176], [6.843, 6.793, 11.049], [5.995, 4.385, 10.317], [3.976, 0.883, 13.307], [6.418, 1.572, 5.436], [9.166, 7.465, 5.581], [8.354, 4.568, 11.23], [3.431, 10.082, 6.83], [10.021, 4.987, 6.071], [7.791, 7.989, 6.296], [2.642, 0.963, 6.466], [6.151, 4.342, 5.462], [6.517, 0.387, 7.78], [2.535, 8.005, 11.929], [9.337, 9.911, 10.563], [2.739, 9.74, 9.75], [3.144, 1.516, 12.007], [9.66, 3.036, 7.991], [7.284, 5.403, 10.36], [9.029, 7.041, 8.742], [10.364, 6.546, 6.211], [6.956, 3.012, 6.005], [6.589, 1.735, 8.666], [8.534, 3.008, 5.609], [9.867, 3.431, 6.416], [10.073, 3.323, 12.575], [3.754, 9.949, 14.169], [7.341, 9.453, 5.742], [6.008, 7.419, 24.558], [8.4, 9.168, 22.551], [3.2, 0.418, 24.506], [8.603, 2.034, 20.313], [5.679, 2.168, 22.747], [9.817, 0.415, 23.036], [6.007, 0.419, 24.558], [3.15, 9.169, 22.549], [7.212, 5.91, 16.844], [5.645, 7.02, 16.324], [8.113, 7.823, 17.017], [1.398, 2.476, 20.757], [1.254, 6.005, 19.663], [7.151, 9.168, 24.136], [4.512, 0.561, 20.973], [5.386, 2.275, 20.244], [4.566, 7.418, 23.031], [7.09, 3.293, 20.213], [3.668, 9.193, 20.443], [10.008, 7.484, 20.725], [1.208, 1.969, 18.88], [5.679, 5.668, 22.746], [3.15, 2.169, 22.549], [0.758, 0.415, 24.562], [3.15, 5.672, 22.549], [7.429, 7.793, 14.187], [8.448, 3.919, 24.51], [8.889, 7.501, 18.884], [1.903, 5.665, 24.136], [6.007, 3.919, 24.56], [0.428, 9.167, 22.748], [2.083, 7.851, 20.157], [7.152, 5.668, 24.137], [1.903, 2.166, 24.136], [9.677, 9.314, 13.398], [7.152, 2.167, 24.137], [0.758, 3.916, 24.564], [3.198, 3.918, 24.504], [7.293, 6.124, 18.961], [4.706, 4.033, 20.92], [8.4, 2.169, 22.552], [5.645, 5.754, 20.218], [1.922, 4.283, 20.407], [3.2, 7.419, 24.508], [9.815, 7.416, 23.037], [4.566, 3.919, 23.032], [0.024, 8.875, 18.438], [8.805, 5.576, 15.695], [4.561, 5.879, 18.684], [1.287, 9.157, 16.61], [0.428, 5.666, 22.75], [6.805, 10.174, 17.466], [2.656, 6.466, 12.465], [10.035, 3.343, 20.804], [0.427, 2.166, 22.751], [6.894, 9.041, 15.738], [10.064, 5.882, 18.537], [2.076, 10.488, 20.366], [0.759, 7.416, 24.561], [1.904, 9.165, 24.135], [9.815, 3.916, 23.037], [9.914, 0.476, 20.937], [8.449, 7.418, 24.511], [8.449, 0.417, 24.509], [4.753, 2.659, 18.404], [0.494, 9.297, 20.337], [4.567, 0.42, 23.033], [3.718, 6.524, 16.99], [5.678, 9.169, 22.746], [5.164, 9.427, 19.092], [8.4, 5.67, 22.551], [4.774, 7.422, 20.932], [0.565, 0.645, 16.905], [4.972, 2.105, 15.987], [2.902, 8.315, 17.313], [9.572, 7.269, 14.002], [6.608, 9.924, 18.949], [4.932, 6.352, 13.466], [3.864, 4.192, 16.537], [0.329, 5.163, 16.426], [0.115, 1.814, 17.779], [6.853, 0.77, 19.722], [1.984, 5.782, 17.848], [7.6, 8.951, 19.575], [0.466, 7.64, 15.704], [3.165, 2.7, 14.851], [3.521, 5.842, 13.662], [10.484, 3.15, 17.104], [6.025, 7.92, 12.639], [9.271, 1.527, 18.484], [3.494, 4.346, 13.534], [2.929, 6.303, 15.005], [6.336, 4.041, 16.991], [10.156, 1.306, 14.214], [5.024, 3.247, 16.992], [1.094, 3.502, 14.804]]}, "structure_after_r2SCAN": {"cell_angstrom": [10.5, 10.5, 30.0], "elements": "Si Si O O Si O Si O O O O O Si O O O Si O O O O Si O O Si O O O O O Si O O O O O O Si O O Si O O O Si O O O O O O Si O Si O O O Si O Si Si O Si Si Si Si Si O Si O Si O O O O Hf O Hf O O Hf O O Hf Hf Hf O Hf Hf O Hf O O O O O O O O Hf Hf O O O Hf Hf O Hf O O O O O Hf O O Hf Hf O O O Hf O O O O O Hf O O O Hf Hf O O O O Hf Hf Hf O O O O O O O Y P O O Y P O O O O Y P O Y O O O O O P O", "tags": "111011001010100101001111001110011000111011100111001000000111101000000110222122221111121121111222212122212212221121122211112111211122212211212121111111111111111111111111", "positions_angstrom": [[9.204, 0.412, 13.719], [10.011, 4.708, 11.544], [9.713, 7.562, 10.097], [8.092, 8.083, 7.903], [0.208, 2.926, 9.241], [5.418, 9.447, 14.462], [3.524, 4.917, 7.929], [3.116, 3.634, 6.984], [1.17, 9.449, 9.399], [4.098, 6.416, 5.437], [4.008, 2.78, 11.4], [0.769, 2.7, 6.008], [0.08, 8.866, 10.477], [2.774, 8.664, 6.407], [2.64, 6.227, 7.57], [7.642, 1.413, 9.858], [5.498, 5.743, 6.069], [0.313, 4.306, 10.113], [1.29, 6.825, 5.481], [4.812, 10.078, 6.001], [3.319, 8.357, 10.447], [4.725, 3.469, 10.121], [10.358, 6.023, 12.36], [2.854, 0.415, 10.838], [6.309, 0.128, 6.195], [5.06, 5.32, 7.576], [8.031, 10.625, 14.786], [3.504, 8.865, 12.923], [3.564, 4.405, 9.454], [6.863, 2.955, 7.638], [2.055, 2.389, 6.964], [5.148, 2.136, 9.284], [1.064, 8.413, 11.736], [10.346, 6.828, 7.822], [1.585, 2.335, 8.522], [8.13, 5.674, 8.916], [8.514, 1.045, 12.338], [8.909, 0.971, 10.78], [1.96, 1.992, 12.863], [6.619, 6.899, 6.013], [0.631, 2.717, 13.605], [10.192, 1.802, 10.272], [2.85, 10.294, 15.124], [3.594, 10.123, 8.436], [2.75, 7.057, 6.176], [6.889, 6.82, 10.97], [6.037, 4.376, 10.326], [4.163, 0.889, 13.154], [6.418, 1.572, 5.436], [9.166, 7.465, 5.581], [8.417, 4.607, 11.237], [3.431, 10.082, 6.83], [10.021, 4.987, 6.071], [7.791, 7.989, 6.296], [2.642, 0.963, 6.466], [6.151, 4.342, 5.462], [6.517, 0.387, 7.78], [2.62, 7.991, 11.882], [9.383, 9.926, 10.609], [2.738, 9.728, 9.731], [3.21, 1.509, 11.946], [9.66, 3.036, 7.991], [7.32, 5.399, 10.357], [9.029, 7.041, 8.742], [10.364, 6.546, 6.211], [6.956, 3.012, 6.005], [6.589, 1.735, 8.666], [8.534, 3.008, 5.609], [9.867, 3.431, 6.416], [10.279, 3.441, 12.5], [3.966, 9.98, 14.035], [7.341, 9.453, 5.742], [6.412, 7.551, 24.306], [8.804, 9.3, 22.299], [3.604, 0.55, 24.254], [8.984, 2.202, 20.083], [6.083, 2.3, 22.495], [10.221, 0.546, 22.784], [6.411, 0.551, 24.307], [3.554, 9.301, 22.297], [7.538, 6.003, 16.658], [5.967, 7.13, 16.152], [8.434, 7.935, 16.829], [1.774, 2.522, 20.506], [1.603, 6.084, 19.554], [7.555, 9.3, 23.884], [4.884, 0.676, 20.725], [5.774, 2.385, 20.018], [4.97, 7.55, 22.78], [7.465, 3.444, 19.967], [4.049, 9.299, 20.184], [10.38, 7.598, 20.522], [1.551, 2.117, 18.607], [6.083, 5.8, 22.494], [3.554, 2.301, 22.297], [1.162, 0.547, 24.31], [3.554, 5.803, 22.298], [7.702, 7.94, 14.037], [8.852, 4.051, 24.258], [9.263, 7.599, 18.673], [2.307, 5.797, 23.885], [6.411, 4.051, 24.308], [0.832, 9.299, 22.497], [2.444, 7.951, 19.985], [7.556, 5.799, 23.885], [2.307, 2.298, 23.885], [10.007, 9.558, 13.475], [7.556, 2.299, 23.885], [1.162, 4.048, 24.313], [3.602, 4.05, 24.253], [7.69, 6.221, 18.754], [5.095, 4.144, 20.684], [8.804, 2.301, 22.3], [6.06, 5.851, 20.022], [2.311, 4.334, 20.22], [3.604, 7.55, 24.256], [10.219, 7.548, 22.785], [4.97, 4.051, 22.78], [0.38, 8.993, 18.248], [9.149, 5.723, 15.545], [5.0, 5.949, 18.474], [1.61, 9.246, 16.484], [0.832, 5.798, 22.498], [7.226, 10.32, 17.322], [2.801, 6.46, 12.418], [10.419, 3.489, 20.569], [0.831, 2.298, 22.5], [7.12, 9.12, 15.632], [10.451, 5.989, 18.382], [2.457, 10.608, 20.091], [1.163, 7.548, 24.31], [2.308, 9.297, 23.884], [10.219, 4.048, 22.786], [10.362, 0.651, 20.697], [8.853, 7.55, 24.259], [8.853, 0.549, 24.257], [5.179, 2.714, 18.167], [0.876, 9.415, 20.139], [4.971, 0.552, 22.782], [4.046, 6.608, 16.855], [6.082, 9.301, 22.494], [5.593, 9.522, 18.898], [8.804, 5.802, 22.3], [5.166, 7.535, 20.688], [0.887, 0.758, 16.678], [5.296, 2.186, 15.741], [3.25, 8.41, 17.191], [9.845, 7.445, 13.916], [7.031, 10.041, 18.795], [5.116, 6.446, 13.358], [4.186, 4.247, 16.381], [0.688, 5.295, 16.277], [0.425, 1.927, 17.541], [7.255, 0.874, 19.595], [2.359, 5.863, 17.75], [8.023, 9.062, 19.413], [0.81, 7.724, 15.59], [3.403, 2.722, 14.747], [3.74, 5.867, 13.575], [10.734, 3.263, 16.888], [6.228, 8.011, 12.559], [9.608, 1.603, 18.274], [3.778, 4.374, 13.442], [3.16, 6.318, 14.928], [6.682, 4.128, 16.708], [10.22, 1.574, 14.258], [5.384, 3.319, 16.752], [1.384, 3.672, 14.667]]}, "notes_on_the_results": {"known_limit": "The melt's height was fixed by an assumed volume for each oxide, mostly near its crystal's, so the added thickness largely repeats that input, and says little about which volumes suit a glass. Also, the blank's own HfO₂ opens about two Si–O–Si bridges a cell, and leaves about four more oxygens on one Si, so a gain in bridges against the blank needn't mean that a layer makes any. "}, "run_times": ["melt and quench of 2 cells with the learned potential PET-MAD, 64 runs (168 atoms): 2,067 to 4,628 s each on 4 vCPUs (AMD EPYC, Intel Xeon).", "r²SCAN relaxation, 128 runs (168 atoms): 126 to 1,154 s each on 16 vCPUs (AMD EPYC, Intel Xeon).", "HSE06 single point, 4 runs (168 atoms): 426 to 1,003 s each on 16 vCPUs (AMD EPYC, Intel Xeon)."]}